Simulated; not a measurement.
{"material": "amorphous SiO₂/largely crystalline HfO₂ with an oxide layer of 75% Ge and 25% Pr", "family": "dipole layers between amorphous silica and largely crystalline hafnia", "design": {"dopant": "Ge", "codopant": "Pr", "share": 25}, "added_cations_1e14_per_cm2": {"Ge": 5.44, "Pr": 1.81}, "method": "Learned potentials made this structure. NEP89 quenched the two films, and PET-MAD relaxed them, and then, with every mass set to 25 u, melted the middle of the stack at 5000 K, held it at 3200 K for 4.5 ps, cooled it to 1400 K in 9 ps and then to 100 K, and relaxed it. r²SCAN in our DFT code at 500 eV (PAW, Γ point, dipole correction) then relaxed it for up to 12 steps, towards 0.12 eV/Å. Atoms tagged 0 stayed where the potentials put them, and those tagged 2 moved as one body. The undoped stacks' and crystalline oxides' values were calculated beforehand in our DFT code, with the same PAW files. A threshold shift is the vacuum step of a blank, which is the same stack with a layer of HfO₂, less this stack's. The learned potential is poor for open 4f shells, so it melted La in place of Pr, and only the DFT relaxation tells the two apart. There Pr is trivalent, with its 4f electrons held in the core, so their levels are left out of the gap.", "check_against_measurements": "This method missed its check: for six elements, differences between mean shifts were 0.32 V off, where 0.25 was allowed and predicting no change gives 0.44. That supports a large change's direction, and not its size. The other quantities are unchecked. No measured shift was compared for Ge. No measured shift was compared for Pr.", "limits": "There is no silicon channel, gate metal or fixed charge, and the layer was put at the interface by hand. The potentials have no explicit long-range electrostatics. PET-MAD's energies favour large dipoles more than r²SCAN's do, so it probably exaggerates differences between layers. The slab's free faces can set its gap. The melt's height is fixed by an assumed volume for each oxide, which the added thickness mostly repeats.", "note": "This is one small glass. Its step scatters from glass to glass by 0.6 to 1.2 V, depending on the layer, so only the mean of many is a prediction. A state's shares are as our DFT code divides it among the atoms, and another division would give other shares.", "caution": "Some of these results are doubtful; see the notes after them.", "zero_of_the_shifts": "The blank only adds HfO₂ to HfO₂, which should shift nothing, yet its vacuum step lies 0.26 ± 0.05 V from that of the stack with no layer, for an unknown cause. So the zero of these shifts is unsure by about that much, and those from the blank were mostly more negative than the measured ones. This layer's mean shift is negative from the blank and positive from the stack with no layer, so the calculation doesn't show which way it moves a threshold.", "threshold_shift_of_all_cells_V": {"mean": -0.194, "standard_error": 0.071, "cells": 126, "mean_from_the_stack_with_no_layer": 0.079}, "r2SCAN": {"vacuum_step_hafnia_less_silica_eV": -1.934, "slab_gap_eV": 2.075, "highest_filled_state_shares": {"Si": 0.03, "O": 0.95, "Hf": 0.0, "Ge": 0.0, "Pr": 0.02}, "lowest_empty_state_shares": {"Si": 0.03, "O": 0.56, "Hf": 0.03, "Ge": 0.37, "Pr": 0.0}, "threshold_shift_V": 0.693, "largest_force_left_eV_per_angstrom": 0.643, "dopants": {"Ge": {"effective_coordination_number": 3.92, "oxygen_bond_angstrom": 1.757, "share_of_its_oxygens_on_Si": 0.55, "share_of_its_oxygens_on_Hf": 0.25}, "Pr": {"effective_coordination_number": 4.37, "oxygen_bond_angstrom": 2.338, "share_of_its_oxygens_on_Si": 0.6, "share_of_its_oxygens_on_Hf": 0.2}}, "Si_O_Si_bridges": 40, "oxygens_on_one_Si": 16, "O_O_bonds": 0}, "structure_from_the_learned_potentials": {"cell_angstrom": [10.5, 10.5, 29.0], "elements": "Si Si O O O O Si Si O Si Si Si O O Si O O O O O Si Si Si O Si Si O O Si Si O Si O O O O O Si Si O O O O O O O O O O O Si O Si O O O Si O O O Si O O O O O O O O Si Si O O O O O Hf Hf Hf O O O Hf O O O O O Hf O Hf O Hf O O O O Hf O O Hf O Hf Hf Hf O O Hf Hf O Hf O O O O O Hf O O O O O Hf Hf Hf O Hf O Hf O O O O O O Hf O O O O O Hf O Hf O Ge O O Ge O O Ge Ge O Pr O Ge Ge O O O O O O Pr O O", "tags": "11101110100010000010101010011111000100001110011001001010010111100110010111211111121212222121212112221222111211222212111221212112221111222222112111111111111111111111111", "positions_angstrom": [[0.268, 1.662, 13.82], [7.96, 1.183, 9.082], [1.861, 6.064, 9.77], [2.651, 1.291, 7.119], [1.459, 1.078, 12.861], [6.392, 2.07, 13.848], [1.733, 10.084, 12.358], [8.625, 1.405, 6.009], [7.74, 9.34, 12.502], [2.862, 2.906, 7.049], [1.826, 6.92, 8.402], [10.411, 3.842, 5.96], [1.327, 6.837, 12.269], [6.499, 3.457, 7.282], [7.624, 4.631, 7.327], [4.256, 3.054, 6.128], [7.015, 5.874, 6.503], [8.949, 10.359, 5.587], [7.65, 8.093, 10.039], [7.37, 8.236, 5.461], [9.688, 2.427, 11.141], [3.783, 0.12, 7.156], [2.52, 6.704, 11.14], [3.461, 9.398, 6.125], [7.73, 7.998, 11.652], [7.291, 8.768, 8.667], [8.755, 1.414, 7.652], [2.873, 4.576, 15.366], [10.453, 7.653, 12.756], [7.386, 3.906, 10.094], [8.675, 3.707, 11.025], [5.582, 6.7, 14.723], [2.096, 7.242, 5.256], [6.136, 8.044, 7.777], [7.091, 1.838, 5.523], [4.377, 1.481, 11.926], [9.135, 4.276, 6.872], [0.604, 6.722, 5.743], [6.324, 7.329, 6.314], [3.176, 3.6, 8.508], [0.64, 2.746, 10.622], [9.585, 2.071, 12.752], [6.989, 2.428, 9.514], [7.843, 4.937, 8.89], [9.776, 2.42, 5.377], [0.373, 9.196, 12.422], [1.544, 8.503, 8.86], [1.421, 3.504, 6.542], [3.222, 7.095, 7.579], [9.152, 7.193, 11.908], [3.409, 7.758, 6.101], [8.639, 8.682, 7.708], [3.745, 9.284, 14.696], [4.869, 7.239, 5.592], [3.259, 8.104, 10.698], [10.0, 7.893, 5.478], [8.78, 8.806, 6.06], [2.176, 10.358, 10.781], [7.026, 10.352, 8.915], [6.097, 4.436, 10.947], [2.489, 3.421, 14.23], [4.441, 7.818, 14.551], [2.599, 3.883, 12.737], [5.224, 0.85, 6.932], [3.758, 9.966, 8.617], [4.969, 10.374, 14.444], [0.971, 2.906, 14.602], [0.204, 5.249, 5.123], [0.657, 6.54, 7.36], [2.717, 9.275, 9.685], [5.748, 2.313, 6.41], [9.044, 1.154, 10.29], [3.722, 4.392, 17.951], [6.332, 2.461, 20.169], [8.007, 2.481, 23.872], [3.481, 2.163, 14.586], [7.683, 6.026, 18.485], [5.076, 4.248, 19.741], [4.98, 7.731, 19.666], [3.811, 5.931, 20.011], [7.928, 4.355, 14.916], [2.757, 5.986, 23.866], [10.28, 7.807, 19.755], [10.448, 2.484, 23.815], [8.872, 0.637, 18.213], [8.009, 5.98, 23.867], [2.75, 9.485, 23.869], [10.402, 7.737, 21.858], [9.153, 7.733, 23.445], [8.191, 9.12, 16.208], [6.566, 9.481, 22.344], [1.106, 2.442, 20.195], [9.154, 0.73, 23.447], [9.09, 5.863, 19.916], [7.679, 4.228, 22.055], [6.401, 7.7, 18.244], [7.773, 2.029, 16.301], [3.9, 0.732, 23.445], [5.152, 0.731, 21.86], [7.682, 0.729, 22.059], [2.326, 2.406, 18.563], [5.153, 7.73, 21.858], [3.9, 7.734, 23.442], [3.903, 4.233, 23.446], [10.24, 0.662, 19.714], [6.325, 9.459, 20.186], [7.046, 7.343, 14.551], [1.317, 5.986, 22.339], [7.698, 9.456, 18.509], [6.344, 5.994, 20.203], [6.567, 5.98, 22.344], [7.68, 7.732, 22.057], [5.152, 4.232, 21.862], [10.404, 0.732, 21.859], [1.079, 9.483, 20.174], [10.449, 5.985, 23.812], [2.35, 6.066, 18.629], [9.047, 9.508, 20.089], [6.497, 4.249, 18.316], [2.43, 7.736, 22.05], [2.432, 0.736, 22.053], [3.805, 2.591, 19.905], [6.566, 2.478, 22.345], [7.654, 2.342, 18.381], [1.314, 9.486, 22.34], [9.091, 2.492, 19.877], [4.959, 0.737, 19.663], [10.444, 9.486, 23.814], [1.317, 2.484, 22.342], [2.755, 2.485, 23.87], [10.097, 0.604, 14.777], [8.861, 7.783, 18.382], [1.087, 6.021, 20.217], [8.952, 4.137, 17.918], [5.191, 9.481, 23.812], [9.154, 4.23, 23.442], [5.197, 2.481, 23.818], [5.199, 5.985, 23.818], [8.002, 9.482, 23.877], [2.431, 4.234, 22.055], [5.337, 5.98, 16.173], [10.21, 4.182, 19.675], [10.403, 4.23, 21.856], [2.533, 9.485, 18.09], [1.229, 4.233, 18.288], [6.853, 3.063, 15.252], [6.36, 0.668, 18.254], [3.609, 0.865, 18.092], [4.713, 1.424, 13.581], [3.788, 5.746, 11.432], [9.966, 7.54, 14.342], [8.545, 7.59, 15.446], [5.451, 5.697, 11.954], [2.963, 9.45, 16.098], [2.875, 2.864, 10.704], [5.36, 5.436, 13.686], [9.455, 4.55, 16.021], [4.346, 4.553, 16.303], [6.357, 7.153, 11.919], [3.833, 9.481, 19.718], [1.146, 7.739, 18.217], [5.336, 3.167, 16.104], [1.149, 0.733, 18.215], [2.797, 9.412, 13.366], [7.966, 0.131, 14.35], [8.614, 6.211, 16.516], [3.618, 7.596, 18.11]]}, "structure_after_r2SCAN": {"cell_angstrom": [10.5, 10.5, 29.0], "elements": "Si Si O O O O Si Si O Si Si Si O O Si O O O O O Si Si Si O Si Si O O Si Si O Si O O O O O Si Si O O O O O O O O O O O Si O Si O O O Si O O O Si O O O O O O O O Si Si O O O O O Hf Hf Hf O O O Hf O O O O O Hf O Hf O Hf O O O O Hf O O Hf O Hf Hf Hf O O Hf Hf O Hf O O O O O Hf O O O O O Hf Hf Hf O Hf O Hf O O O O O O Hf O O O O O Hf O Hf O Ge O O Ge O O Ge Ge O Pr O Ge Ge O O O O O O Pr O O", "tags": "11101110100010000010101010011111000100001110011001001010010111100110010111211111121212222121212112221222111211222212111221212112221111222222112111111111111111111111111", "positions_angstrom": [[0.324, 1.53, 13.796], [8.015, 1.123, 9.07], [2.04, 5.972, 9.698], [2.651, 1.291, 7.119], [1.664, 0.966, 13.093], [6.74, 1.804, 13.52], [2.014, 10.007, 12.463], [8.625, 1.405, 6.009], [8.014, 9.127, 12.559], [2.862, 2.906, 7.049], [1.826, 6.92, 8.402], [10.411, 3.842, 5.96], [1.67, 6.749, 12.141], [6.499, 3.457, 7.282], [7.624, 4.631, 7.327], [4.256, 3.054, 6.128], [7.015, 5.874, 6.503], [8.949, 10.359, 5.587], [7.688, 8.082, 10.032], [7.37, 8.236, 5.461], [9.847, 2.29, 11.034], [3.783, 0.12, 7.156], [2.803, 6.614, 10.99], [3.461, 9.398, 6.125], [8.014, 7.872, 11.587], [7.291, 8.768, 8.667], [8.755, 1.414, 7.652], [3.154, 4.5, 15.372], [10.799, 7.508, 12.593], [7.547, 3.826, 10.052], [8.907, 3.624, 10.889], [6.035, 6.497, 14.62], [2.096, 7.242, 5.256], [6.136, 8.044, 7.777], [7.091, 1.838, 5.523], [4.44, 1.47, 11.933], [9.135, 4.276, 6.872], [0.604, 6.722, 5.743], [6.324, 7.329, 6.314], [3.176, 3.6, 8.508], [0.817, 2.491, 10.52], [9.791, 2.015, 12.664], [7.079, 2.378, 9.499], [7.843, 4.937, 8.89], [9.776, 2.42, 5.377], [0.672, 9.095, 12.53], [1.567, 8.454, 9.002], [1.421, 3.504, 6.542], [3.222, 7.095, 7.579], [9.496, 7.152, 11.697], [3.409, 7.758, 6.101], [8.639, 8.682, 7.708], [4.202, 9.118, 14.603], [4.869, 7.239, 5.592], [3.535, 8.011, 10.567], [10.0, 7.893, 5.478], [8.78, 8.806, 6.06], [2.38, 10.27, 10.889], [7.026, 10.352, 8.915], [6.291, 4.246, 10.998], [2.646, 3.393, 14.241], [5.167, 7.819, 14.358], [2.523, 3.842, 12.763], [5.224, 0.85, 6.932], [3.758, 9.966, 8.617], [5.267, 10.384, 14.437], [0.919, 2.978, 14.714], [0.204, 5.249, 5.123], [0.657, 6.54, 7.36], [2.821, 9.224, 9.712], [5.748, 2.313, 6.41], [9.116, 1.035, 10.259], [4.548, 3.865, 17.706], [7.271, 1.974, 19.854], [8.979, 1.987, 23.617], [3.633, 2.127, 14.586], [8.47, 5.611, 18.278], [6.005, 3.757, 19.477], [5.835, 7.282, 19.483], [4.759, 5.416, 19.736], [8.72, 3.84, 14.45], [3.729, 5.492, 23.61], [11.158, 7.28, 19.482], [11.421, 1.99, 23.56], [9.718, 0.159, 17.93], [8.981, 5.486, 23.612], [3.722, 8.991, 23.614], [11.374, 7.242, 21.603], [10.125, 7.239, 23.19], [8.823, 8.556, 16.064], [7.538, 8.987, 22.089], [2.034, 1.964, 19.964], [10.126, 0.236, 23.192], [10.005, 5.285, 19.518], [8.652, 3.733, 21.8], [7.224, 7.206, 18.011], [8.093, 1.71, 16.007], [4.873, 0.238, 23.19], [6.125, 0.237, 21.605], [8.654, 0.234, 21.804], [3.249, 1.939, 18.332], [6.125, 7.236, 21.603], [4.873, 7.24, 23.187], [4.875, 3.739, 23.191], [11.114, 0.208, 19.45], [7.26, 8.971, 19.939], [7.617, 6.732, 14.577], [2.289, 5.492, 22.084], [8.569, 8.972, 18.283], [7.29, 5.496, 19.958], [7.539, 5.486, 22.088], [8.653, 7.238, 21.802], [6.125, 3.737, 21.607], [11.376, 0.238, 21.604], [2.013, 8.986, 19.849], [11.422, 5.491, 23.557], [3.223, 5.588, 18.407], [9.988, 9.003, 19.786], [7.457, 3.803, 17.991], [3.403, 7.242, 21.795], [3.404, 0.241, 21.798], [4.744, 2.128, 19.666], [7.538, 1.984, 22.09], [8.487, 1.805, 18.081], [2.286, 8.991, 22.084], [9.976, 2.041, 19.574], [5.863, 0.25, 19.446], [11.417, 8.991, 23.559], [2.29, 1.99, 22.086], [3.728, 1.991, 23.615], [10.138, 0.548, 14.79], [9.715, 7.257, 18.077], [1.999, 5.524, 19.992], [10.042, 3.198, 17.32], [6.164, 8.987, 23.557], [10.126, 3.735, 23.187], [6.17, 1.987, 23.563], [6.171, 5.491, 23.563], [8.974, 8.987, 23.622], [3.404, 3.74, 21.8], [5.641, 5.835, 16.057], [11.172, 3.65, 19.487], [11.376, 3.736, 21.601], [3.325, 9.034, 18.063], [2.105, 3.751, 18.065], [7.377, 2.773, 14.841], [7.213, 0.127, 17.958], [4.475, 0.348, 17.921], [4.932, 1.396, 13.533], [4.028, 5.618, 11.357], [10.468, 7.082, 14.147], [9.182, 7.03, 15.304], [5.69, 5.575, 11.888], [3.486, 9.039, 16.014], [2.989, 2.863, 10.659], [5.599, 5.26, 13.619], [10.002, 3.803, 15.697], [4.791, 4.331, 16.016], [6.755, 6.908, 11.992], [4.743, 9.04, 19.626], [1.959, 7.17, 17.966], [5.834, 3.076, 15.546], [1.993, 0.335, 17.981], [3.183, 9.295, 13.335], [8.021, -0.321, 14.52], [9.626, 5.533, 16.219], [4.416, 7.218, 18.017]]}, "notes_on_the_results": {"known_limit": "Where our DFT code holds a lanthanide's 4f shell in the core, it uses pslibrary's PAW files with an added f projector. That projector was set by agreement with VASP, so a repeat in VASP isn't wholly independent. "}, "run_times": ["melt and quench of 2 cells with the learned potential PET-MAD, 64 runs (167 atoms): 2,354 to 7,652 s each on 4 vCPUs (AMD EPYC, Intel Xeon).", "r²SCAN relaxation in our DFT code, 128 runs (167 atoms): 115 to 1,089 s each on 16 vCPUs (AMD EPYC, Intel Xeon).", "HSE06 single point in our DFT code, 4 runs (167 atoms): 449 to 905 s each on 16 vCPUs (AMD EPYC, Intel Xeon)."]}